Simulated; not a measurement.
{"formula": "Nb4NiSi", "space_group": "P4/mcc", "property": "phonon-limited electrical resistivity", "method": {"name": "Harmonic phonons and their coupling to the electrons by linear response in r²SCAN, without spin–orbit coupling, and then the Boltzmann equation, whose result our own script scales to the converged plasma energy", "program": "dft", "known_error": "In our tests it gave 0.35 to 1.6 times the measured resistivities of 37 compounds, and typically 0.85 times."}, "notes": ["The mesh of phonons stands for a supercell 12 Å wide. The electrons' smearing of 0.4 eV, with which the phonons were calculated, can hide a weak charge-density wave. For the sums over the Fermi surface, the phonons and their coupling were interpolated onto a much denser mesh.", "The resistivity that is given without an axis is the inverse of the conductivity's mean over directions, the mean free path is a mean too, and the plasma energy a root mean square.", "Spin fluctuations are left out, and if they are strong here they would add to the resistivity.", "In our tests on 20 superconductors, λ in r²SCAN was typically 1.5 times the value inferred from experiment.", "The remaining notes are on the crystal's structure and ground state.", "A real form can lie above another if it is made at high pressure or temperature. DFT can also misrank two forms, as r²SCAN puts rutile above anatase, and hcp Co above bcc."], "caution": "Some of these results are doubtful; see the notes after them.", "structure": {"cell": {"a": 6.219, "c": 4.947}, "sites": [["Nb", "8m", 0.1551, 0.3364, 0], ["Ni", "2a", 0, 0, 0.25], ["Si", "2c", 0.5, 0.5, 0.25]], "relaxed_in": "r²SCAN", "starting_structure": "a calculated one from the Materials Project"}, "values": {"resistivity_300K_microohm_cm": 93, "resistivity_by_axis_300K_microohm_cm": {"a": 130, "c": 58}, "resistivity_rise_300K_percent_per_K": 0.37, "resistivity_77K_microohm_cm": 13, "resistivity_of_8nm_wire_along_best_of_three_axes_300K_microohm_cm": 67, "current_weighted_mean_free_path_300K_nm": 2.0, "drude_lifetime_300K_fs": 6.9, "electronic_thermal_conductivity_by_wiedemann_franz_300K_W_per_m_K": 7.9, "plasma_energy_eV": 2.8, "plasma_energy_by_axis_eV": {"a": 2.3, "c": 3.5}, "root_mean_square_fermi_speed_1e6_m_per_s": 0.22, "states_of_both_spins_at_fermi_level_per_eV_per_atom": 0.93, "electron_phonon_coupling_lambda": 0.63, "transport_electron_phonon_coupling": 0.63, "phonon_energy_below_which_half_of_the_transport_coupling_lies_meV": 18, "phonon_energy_below_which_half_of_the_resistivity_at_77K_lies_meV": 16}, "measured": ["Measured: electron–phonon coupling constant 0.6 (by McMillan's formula, from heat capacity)."], "ground_state": {"method": "r²SCAN", "program": "dft", "energy_above_hull_meV_per_atom": 50, "magnetic_order": "none"}, "notes_on_the_results": {"notes": ["The density of states is averaged over much less than 0.1 eV, and a mean over that range differs from it.", "In μΩ cm, the resistivity is 1207 times the transport coupling, λ_tr, over the square of the plasma energy in eV, times 0.95 for how fully 300 K excites the phonons, and times 0.98 for the rest: the current favours the states that scatter least, and the bands change within kT of the Fermi level. The rise with temperature and the value at 77 K are by Ziman's formula, which at 77 K lay 10 to 80% above the full Boltzmann equation in our tests.", "The mean free path is so short that a real crystal's resistivity would begin to saturate, below the value given. The wire is a square one along c, the best of three directions at right angles, whose walls scatter every electron diffusely. Wires in other directions may differ: in our two tests on cubic metals, they gave up to 7% more in NiAl, and about twice as much in ReO₃.", "The mean free path isn't scaled to the converged plasma energy, and its convergence with the mesh for the Fermi surface wasn't checked. With an eighth of the points on the mesh for the Fermi surface, the resistivity comes out within 1%, and the wire's differs by under 1%. The full mesh's density of states is within 3% of the converged one. The phonons' own mesh wasn't refined. At q = (0.5, 0, 0) and q = (0.5, 0, 0.5) in the reciprocal axes of the cell that is given, where a distortion would double the primitive cell, the phonons are merely interpolated, so an instability there could be missed.", "The remaining notes are on the crystal's structure and ground state.", "The crystal lies 50 meV per atom above another structure of this formula, one from our own calculations in space group P4/nbm."]}, "run_times": {"this_property": ["r²SCAN single point, 2 runs (12 atoms): 7 s (48 k-points) and 18 s (448 k-points) on 4 vCPUs (AMD EPYC).", "r²SCAN relaxation (12 atoms, 180 k-points, 3 steps): 11 s on 16 vCPUs (AMD EPYC).", "r²SCAN DFPT electron–phonon coupling with its ground state, Boltzmann resistivity and Eliashberg equations (12 atoms, 216 k-points, 8-point q-mesh, 4,096-point fine k- and q-mesh): 34 min on 60 vCPUs (Intel Xeon).", "Together these used 35 vCPU-hours."]}}